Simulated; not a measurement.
{"material": "amorphous Ca₆₀Al₂₀Ga₂₀", "nominal_atomic_percent": {"Al": 20.0, "Ca": 60.0, "Ga": 20.0}, "how_its_cells_were_made": "The learned potential PET-MAD-S 1.6 cooled 6 melts of about 100 atoms (starting temperature 1400 to 1600 K) at 16 to 17 K/ps, with its pressure corrected to DFT's, to 45% of their starting temperature, and then to 300 K in a few ps. VASP, in r²SCAN at one k-point, without spin, then relaxed each glass's atoms and volume at 0 K. So fast a quench leaves more disorder than a real glass has, and the composition may really crystallise or unmix.", "cell": "Number 2 of 6. One cell's values scatter about the glass's.", "atoms_in_the_cell": {"Al": 20, "Ca": 60, "Ga": 20}, "structure": {"method": "A learned potential's quench, relaxed in r²SCAN by VASP.", "cubic_cell_side_angstrom": 14.479, "positions_angstrom": {"Al": [[11.5, 8.99, 11.37], [11.32, 13.3, 2.52], [8.51, 11.59, 6.03], [10.86, 11.83, 4.76], [7.05, 12.67, 10.67], [2.06, 10.61, 6.93], [3.93, 11.45, 1.26], [10.43, 9.66, 6.35], [3.12, 5.42, 13.46], [10.09, 3.56, 3.56], [7.55, 7.64, 9.5], [3.17, 6.46, 5.92], [11.95, 4.41, 5.21], [5.45, 14.31, 9.34], [2.77, 13.78, 0.32], [9.95, 1.18, 2.41], [3.34, 5.14, 3.64], [4.48, 4.74, 11.31], [4.49, 5.73, 1.29], [8.93, 7.99, 11.62]], "Ca": [[10.55, 7.16, 8.68], [1.27, 12.39, 2.67], [2.59, 8.27, 11.59], [7.78, 5.72, 2.02], [2.79, 2.68, 1.69], [12.43, 11.36, 13.26], [9.15, 9.48, 3.47], [4.89, 11.25, 4.34], [9.13, 10.51, 9.16], [13.98, 1.13, 8.64], [8.2, 12.98, 2.96], [5.58, 11.55, 7.87], [0.46, 0.19, 12.67], [6.08, 13.14, 14.05], [1.72, 8.98, 4.29], [7.94, 4.92, 10.98], [9.64, 3.34, 0.08], [13.86, 12.28, 5.97], [10.14, 8.35, 14.46], [3.37, 1.84, 10.65], [8.91, 11.15, 12.58], [1.23, 7.74, 8.06], [4.74, 6.59, 8.75], [5.23, 7.7, 3.71], [1.08, 5.44, 1.21], [7.2, 1.08, 11.83], [0.97, 4.8, 11.14], [5.99, 9.75, 11.02], [3.73, 12.56, 11.49], [13.87, 7.75, 13.59], [11.92, 5.82, 2.14], [12.95, 2.0, 2.86], [1.34, 11.2, 13.65], [4.79, 0.1, 2.51], [8.41, 14.16, 8.18], [6.17, 2.94, 8.62], [5.99, 7.02, 13.2], [9.74, 3.44, 7.38], [13.22, 4.82, 8.12], [11.06, 0.52, 5.52], [10.96, 2.24, 10.83], [6.64, 9.84, 0.93], [0.44, 5.07, 4.64], [7.44, 2.04, 4.1], [7.2, 8.6, 6.59], [12.91, 10.04, 8.6], [2.89, 8.39, 0.87], [13.51, 3.01, 13.92], [12.55, 10.44, 2.27], [9.47, 6.22, 5.2], [5.66, 3.3, 14.12], [5.97, 4.86, 5.6], [1.42, 0.99, 4.73], [11.4, 5.77, 11.96], [4.8, 0.33, 6.29], [2.34, 13.39, 8.44], [2.51, 3.57, 7.22], [11.66, 13.05, 10.2], [10.38, 14.22, 14.1], [12.77, 8.0, 5.18]], "Ga": [[2.46, 12.75, 5.51], [2.21, 2.91, 13.22], [14.21, 7.95, 2.23], [13.36, 13.47, 0.83], [7.68, 1.01, 0.96], [14.28, 9.69, 11.35], [5.54, 3.87, 2.74], [4.35, 10.18, 13.43], [3.66, 9.49, 8.98], [13.57, 2.54, 6.01], [4.05, 0.91, 13.41], [4.12, 2.59, 4.52], [9.86, 11.32, 0.95], [0.25, 12.49, 10.65], [4.03, 8.91, 6.4], [10.91, 12.28, 7.32], [7.78, 5.69, 7.87], [0.74, 0.63, 1.4], [13.44, 7.33, 10.2], [1.46, 10.63, 9.52]]}}, "density": {"method": "The volume that VASP's r²SCAN gave after the learned potential's quench.", "known_error": "Against 31 measured amorphous metals it was 3% high on average, and its root-mean-square error in a change was 9%.", "g_per_cm3": 2.37}, "resistivity": {"method": "Calculated by the Kubo–Greenwood formula, in r²SCAN without spin, by our plane-wave PAW DFT code, at 500 eV on a shifted 3×3×3 mesh. The formula's delta function is broadened to a half-width of 0.1 eV at 1/e of its height. The conductivity is averaged over the axes. The structure is VASP's relaxed one, with no thermal motion, so the temperature enters only by the Fermi function. Spin–orbit coupling, localisation beyond the cell, and a real sample's impurities, voids and surfaces are left out.", "known_error": "It narrowly missed our bar on 93 measured amorphous metals with under 40% of Mn, Fe and Co. It was about 10% low on average, and the root-mean-square error of the logarithm was 26% (32% among films), against 53% for one constant. By a split made afterwards, the 71 that are based on transition metals give 21% against 28%, with 83% of clearly different pairs in the right order, where our bar is 85%. All ten that measure over 300 µΩ cm came out at 0.4 to 0.7 of that. Only one of the 93 held nitrogen, and none was a boride or phosphide of an early transition metal.", "at_300_k_microohm_cm": 276.0, "at_other_broadenings_microohm_cm": {"0.05 eV": 270.0, "0.2 eV": 262.0, "0.4 eV": 242.0}, "notes_on_the_results": {"cautions": ["The ten checked alloys that were calculated at over 200 µΩ cm came out at 0.5 to 1.4 of their measured values, and mostly too low."]}}, "density_of_states": {"method": "Our sums over the same levels, in r²SCAN without spin, by our plane-wave PAW DFT code, each broadened by exp(−x²/s²) with s = 0.15 eV, and counting both spins.", "known_error": "It wasn't checked against measurements. A measured Sommerfeld coefficient is larger than the bare one, by the electrons' coupling to vibrations and spins.", "at_the_fermi_level_per_ev_and_atom": 0.58}, "run_times": ["r²SCAN ground state and Kubo–Greenwood sums in our DFT code (100 atoms): 485 s on 16 vCPUs (AMD EPYC)."]}